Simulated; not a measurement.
{"formula": "Ca2CdO2Cl2", "space_group": "C2/m", "property": "effective masses", "method": {"name": "r²SCAN without spin–orbit coupling or phonons, as the bare bands' conductivity masses, averaged over each edge's carriers at 300 K", "program": "The DFT code and BoltzTraP2 26.3.1", "known_error": "We have no test on bands as narrow as its holes', whose masses depend strongly on the functional, and whose real carriers often hop as small polarons, while in our tests the electrons' masses of 12 semiconductors were 8% off HSE06's."}, "notes": ["A carrier's mass is the harmonic mean over directions.", "The distance to the next band is the least at one k-point, among the states within 0.1 eV of the edge.", "Coordinates of k are in the reciprocal axes of the conventional cell.", "The remaining notes are on the crystal's structure and ground state.", "The gap in r²SCAN is typically 20 to 30% too narrow, by our tests."], "structure": {"cell": {"a": 12.754, "b": 3.772, "c": 6.72, "beta": 120.3}, "sites": [["Ca", "4i", 0.227, 0, 0.7718], ["Cd", "2a", 0, 0, 0], ["O", "4i", 0.1703, 0, 0.0397], ["Cl", "4i", 0.3983, 0, 0.6042]], "relaxed_in": "r²SCAN", "starting_structure": "a calculated one, made by putting other elements into a structure from the Materials Project or the Crystallography Open Database and relaxing it with the learned potential PET-OMat"}, "values": {"electron_mass_mₑ": 0.49, "electron_masses_by_direction_mₑ": {"at 19° from the normal to the bc plane": 0.44, "along b": 0.52, "at 19° from c": 0.53}, "electron_density_of_states_mass_mₑ": 0.48, "effective_density_of_conduction_states_at_300_K_per_cm3": 8.5e+18, "conduction_bottom_at": "Γ", "distance_to_the_next_conduction_band_eV": 2.68, "hole_mass_mₑ": 3.1, "hole_masses_by_direction_mₑ": {"at 7° from a": 1.9, "along b": 4.0, "at 7° from the normal to the ab plane": 5.6}, "hole_density_of_states_mass_mₑ": 7.4, "effective_density_of_valence_states_at_300_K_per_cm3": 5e+20, "valence_top_at": "zone-boundary point k = (1, 0, 0)", "distance_to_the_next_valence_band_eV": 0.05}, "ground_state": {"method": "r²SCAN", "program": "dft", "energy_above_hull_meV_per_atom": 24, "magnetic_order": "none"}, "run_times": {"this_property": ["r²SCAN single point with band energies, 2 runs (7 atoms, 72 k-points): 3 s (bands at 1 k-point) and 21 s (bands at 112 k-points) on 4 vCPUs.", "r²SCAN single point with band energies, 4 runs (7 atoms, 72 k-points): from 7 s (bands at 268 k-points) to 10 s (bands at 320 k-points) on 16 vCPUs (Intel Xeon), summing to 34 s.", "BoltzTraP2, band interpolation and Boltzmann transport (7 atoms, 5 bands, 638 irreducible k-points): 9 s on 4 vCPUs (Intel Xeon).", "Together these used 11 vCPU-minutes."]}}